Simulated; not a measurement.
{"formula": "FeGe4P4", "space_group": "P1", "property": "orbital make-up of the electronic states", "method": {"name": "r²SCAN, with Löwdin's projections of the states", "program": "our DFT code", "known_error": "In our tests on 61 crystals, our DFT code and VASP agreed within 0.05 eV on a centre and 1 point on a share nine times in ten, but another choice of orbitals often changes a share by 10 to 60% of itself, and typically moves a centre by 0.1 eV, or by 0.3 for an early metal's d and 0.7 for a metal's p."}, "notes": ["Our DFT code projects the states on free atoms' orbitals, made orthogonal by Löwdin's method, and our own script averages over energy, so counts and shares are approximate.", "A shell's centre is the mean energy of the middle 80% of its filled states, over all its element's atoms, and its marks are the means around their 10% and 90% points. Its count includes its share of the bonds, so a formally empty shell has one too.", "Energies are from the valence-band top, and states are counted down to −12 eV, or −17 for Ge 4s, Ge 4p and P 3p. A shell may have gaps between its marks, so its centre is a mean and needn't be a level. Weight in a distant band can pull a mark far out, and the centre too.", "The shares of the highest filled and the lowest empty state are means over any states that are degenerate with them. Those within 0.3 eV can differ, since a flatter band nearby can outweigh that state.", "The rest of the states lies in shells that aren't named, such as most elements' outer s, or in no orbital, as between the atoms. Most metals' empty p shells aren't projected on, so their neighbours' counts and shares take in part of that weight.", "The remaining notes are on the crystal's structure and ground state.", "r²SCAN puts the magnetic metals Cr, Fe and Co too low in energy beside many of their compounds, so one that has been made can seem unstable, most of all where that element is among its competing phases."], "structure": {"cell": {"a": 5.015, "b": 5.696, "c": 6.232, "alpha": 85.43, "beta": 68.57, "gamma": 70.45}, "sites": [["Fe", "1a", 0, 0, 0], ["Ge", "1a", 0.2385, 0.3273, 0.4275], ["Ge", "1a", 0.3456, 0.5839, 0.8851], ["Ge", "1a", 0.6757, 0.7654, 0.2153], ["Ge", "1a", 0.8419, 0.963, 0.6921], ["P", "1a", 0.1503, 1.0018, 0.3008], ["P", "1a", 0.3185, 0.2039, 0.7722], ["P", "1a", 0.6429, 0.3807, 0.1135], ["P", "1a", 0.761, 0.6288, 0.5624]], "relaxed_in": "r²SCAN", "starting_structure": "a calculated one from the Alexandria database"}, "values": {"filled_shells": {"Fe 3d": {"electrons_per_atom": 7.1, "centre_eV": -1.22, "lower_mark_eV": -3.4, "upper_mark_eV": -0.2}, "Ge 4s": {"electrons_per_atom": 1.4, "centre_eV": -8.59, "lower_mark_eV": -13.1, "upper_mark_eV": -3.0}, "Ge 4p": {"electrons_per_atom": 2.5, "centre_eV": -4.31, "lower_mark_eV": null, "upper_mark_eV": -1.0}, "P 3p": {"electrons_per_atom": 3.5, "centre_eV": -3.86, "lower_mark_eV": -8.5, "upper_mark_eV": -1.3}}, "shares_within_0.3_eV_of_the_valence_band_top_percent": {"Fe 3d": 67, "P 3p": 15, "Ge 4p": 13, "Ge 4s": 1, "the rest": 4}, "shares_within_0.3_eV_of_the_conduction_band_bottom_percent": {"Fe 3d": 43, "Ge 4p": 16, "P 3p": 12, "Ge 4s": 12, "the rest": 16}, "shares_of_the_highest_filled_state_percent": {"Fe 3d": 75, "P 3p": 14, "Ge 4p": 8, "the rest": 3}, "shares_of_the_lowest_empty_state_percent": {"Fe 3d": 50, "Ge 4s": 13, "Ge 4p": 12, "P 3p": 7, "the rest": 17}}, "ground_state": {"method": "r²SCAN", "program": "our DFT code", "energy_above_hull_meV_per_atom": 72, "magnetic_order": "none"}, "notes_on_the_results": {"notes": ["Part of Ge 4p lies far down, among the s bands, which pull its lower mark down to −11.3 eV, so that isn't given as a value.", "The remaining notes are on the crystal's structure and ground state.", "At its size, the gap in r²SCAN is typically 20 to 40% too narrow, by our tests, and can be under half the real one."]}, "run_times": {"this_property": ["Our DFT code, r²SCAN single point with density of states (9 atoms, 150 k-points, 1,430-point k-mesh for the density of states): 53 s on 16 vCPUs (AMD EPYC)."]}}